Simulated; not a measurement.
{"formula": "CaGeIrO5", "space_group": "C2/c", "property": "Bader charges", "method": {"name": "r²SCAN, with Bader's analysis of the density", "program": "our DFT code", "known_error": "In our tests on over 100 crystals, our DFT code's and VASP's mean charges of an element differed by 0.01 e in the median, and by about 0.3 e at most, in perchlorates, where our DFT code's match a calculation with all the electrons."}, "notes": ["Sites are numbered by element in the order of the structure's list, and are given only where an element's atoms differ by 0.05 e or more.", "A Bader charge is not an oxidation state: in a salt it's usually smaller, and in an alloy it also counts how the atoms share the space.", "Our own script averages the atoms' charges, and gives any maximum of the density on a bond between two like atoms of a non-metal or metalloid to those atoms.", "The values leave out spin–orbit coupling.", "The remaining notes are on the crystal's structure and ground state.", "The ground state's two gaps alone don't show whether spin–orbit coupling has inverted the bands.", "With spin–orbit coupling a gap in r²SCAN is usually too narrow, unless the bands are inverted, so it needn't be nearer the real one than the gap without.", "r²SCAN can choose the wrong magnetic order, or give one to a crystal that really has none."], "caution": "The crystal's structure or ground state is in some doubt; see the notes after the results.", "structure": {"cell": {"a": 6.693, "b": 9.03, "c": 7.065, "beta": 114.79}, "sites": [["Ca", "4e", 0, 0.3369, 0.25], ["Ge", "4e", 0, 0.6877, 0.25], ["Ir", "4a", 0, 0, 0], ["O", "4e", 0, 0.0818, 0.25], ["O", "8f", 0.115, 0.2093, 0.6105], ["O", "8f", 0.1845, 0.438, 0.9307]], "relaxed_in": "r²SCAN", "starting_structure": "a calculated one from the Alexandria database"}, "values": {"mean_charges_e": {"Ca": 1.65, "Ge": 2.43, "Ir": 1.82, "O": -1.18}, "charges_of_unlike_sites_e": {"O1": -0.97, "O2": -1.23, "O3": -1.24}, "mean_basin_volumes_Å3": {"Ca": 11.8, "Ge": 7.8, "Ir": 12.4, "O": 13.0}}, "ground_state": {"method": "r²SCAN", "program": "our DFT code", "energy_above_hull_meV_per_atom": 50, "magnetic_order": "antiferromagnetic"}, "notes_on_the_results": {"notes": ["The remaining notes are on the crystal's structure and ground state.", "In r²SCAN, a gap as narrow as this crystal's is often half the real one, or less.", "Spin–orbit coupling takes the ground state's largest spin moment from 0.21 to 0.11 μB."]}, "run_times": {"this_property": ["Our DFT code, r²SCAN single point with Bader charges (16 atoms, 504 k-points, spin-polarised): 3.0 min on 16 vCPUs (AMD EPYC)."]}}